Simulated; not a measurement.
{"formula": "Re2O5(SO4)2", "space_group": "Pbcm", "property": "electric field gradients and quadrupole couplings", "method": {"name": "r²SCAN+rVV10", "program": "dft", "known_error": "In our tests on 74 crystals, 83 quadrupole couplings of various elements lay typically 10% from the measured ones, and within 25% four times in five, though small ones can be far off."}, "notes": ["The gradients are for atoms at rest. Vzz is the tensor's principal value of largest size. A coupling is the size of eQVzz/h, for the isotope's tabulated quadrupole moment Q (Stone, IAEA, INDC(NDS)-0833, 2021). A site's number counts its element's sites in the structure's order. The gradients are calculated with harder PAW data than usual, which can change the gradients at elements other than Re by about a tenth.", "Spin–orbit coupling is left out, which can move the gradients at and beside Re. In our tests it moved some heavy elements' by next to nothing, and Bi's in Bi₂Se₃ by over half.", "The remaining notes are on the crystal's structure and ground state.", "The gap in r²SCAN+rVV10 is typically 20 to 30% too narrow, by our tests.", "With spin–orbit coupling a gap in r²SCAN+rVV10 is usually too narrow, so it needn't be nearer the real one than the gap without."], "caution": "Some of these results are doubtful; see the notes after them.", "values": {"sites": {"Re": {"Vzz_1e21_V_per_m2": 18.0, "asymmetry": 0.59, "Vzz_axis": "at 47° to its shortest bond (to O)", "isotope": "187Re", "quadrupole_coupling_size_MHz": 843, "highest_NQR_line_MHz": 239}, "S1": {"Vzz_1e21_V_per_m2": 1.34, "asymmetry": 0.84, "isotope": "33S", "quadrupole_coupling_size_MHz": 2.26, "highest_NQR_line_MHz": 1.25}, "S2": {"Vzz_1e21_V_per_m2": -9.91, "asymmetry": 0.36, "isotope": "33S", "quadrupole_coupling_size_MHz": 16.6, "highest_NQR_line_MHz": 8.49}, "O1": {"Vzz_1e21_V_per_m2": 8.34, "asymmetry": 0.15, "isotope": "17O", "quadrupole_coupling_size_MHz": 5.16, "highest_NQR_line_MHz": 1.54}, "O2": {"Vzz_1e21_V_per_m2": 11.1, "asymmetry": 0.23, "isotope": "17O", "quadrupole_coupling_size_MHz": 6.85, "highest_NQR_line_MHz": 2.03}, "O3": {"Vzz_1e21_V_per_m2": 11.7, "asymmetry": 0.08, "isotope": "17O", "quadrupole_coupling_size_MHz": 7.24, "highest_NQR_line_MHz": 2.17}, "O4": {"Vzz_1e21_V_per_m2": 7.39, "asymmetry": 0.09, "isotope": "17O", "quadrupole_coupling_size_MHz": 4.57, "highest_NQR_line_MHz": 1.37}, "O5": {"Vzz_1e21_V_per_m2": 14.4, "asymmetry": 0.17, "isotope": "17O", "quadrupole_coupling_size_MHz": 8.94, "highest_NQR_line_MHz": 2.67}, "O6": {"Vzz_1e21_V_per_m2": 5.65, "asymmetry": 0.06, "isotope": "17O", "quadrupole_coupling_size_MHz": 3.5, "highest_NQR_line_MHz": 1.05}, "O7": {"Vzz_1e21_V_per_m2": 15.4, "asymmetry": 0.19, "isotope": "17O", "quadrupole_coupling_size_MHz": 9.53, "highest_NQR_line_MHz": 2.84}, "O8": {"Vzz_1e21_V_per_m2": 14.5, "asymmetry": 0.18, "isotope": "17O", "quadrupole_coupling_size_MHz": 8.96, "highest_NQR_line_MHz": 2.67}}}, "structure": {"cell": {"a": 7.062, "b": 7.145, "c": 16.888}, "sites": [["Re", "8e", 0.233, 0.1577, 0.1021], ["S", "4c", 0.643, 0.25, 0], ["S", "4d", 0.2627, 0.872, 0.25], ["O", "4c", 0.1916, 0.25, 0], ["O", "4d", 0.0608, 0.8775, 0.25], ["O", "4d", 0.3647, 0.7016, 0.25], ["O", "8e", 0.0049, 0.1151, 0.1239], ["O", "8e", 0.2322, 0.6094, 0.5361], ["O", "8e", 0.2755, 0.1421, 0.6503], ["O", "8e", 0.3397, 0.5075, 0.6792], ["O", "8e", 0.4763, 0.6569, 0.0605]], "relaxed_in": "r²SCAN+rVV10", "starting_structure": "a measured one from the Crystallography Open Database"}, "ground_state": {"method": "r²SCAN+rVV10", "program": "dft", "energy_above_hull_meV_per_atom": 0, "magnetic_order": "none"}, "notes_on_the_results": {"notes": ["By Löwdin's projections, Re's d orbitals hold 4.52 electrons, and dxy + dx²−y² − (dxz + dyz)/2 − dz² is +0.01, with z along the axis of Vzz. These counts move charge from anions to cations, so they compare only between sites with like neighbours, and to about 0.03 electron. A positive imbalance makes Vzz more positive, but uneven p orbitals, which aren't counted, often outweigh it.", "Where the asymmetry is near 1, Vzz's sign and axis say little.", "The remaining notes are on the crystal's structure and ground state.", "The ground state's band edges weren't searched for again with spin–orbit coupling, so its gap with that may be too wide."]}, "run_times": {"this_property": ["r²SCAN+rVV10 single point with electric field gradients (68 atoms, 60 k-points, 800 eV cutoff): 4.6 min on 16 vCPUs (Intel Xeon).", "r²SCAN+rVV10 single point (68 atoms, 60 k-points): 84 s on 16 vCPUs (Intel Xeon).", "Together these used 97 vCPU-minutes."]}}